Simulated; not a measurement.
{"formula": "MgF2", "space_group": "P4_2/mnm", "property": "thermal expansion", "method": {"name": "the quasi-harmonic approximation to first order (Grüneisen's relation), by finite displacements in r²SCAN", "program": "The DFT code for the forces and stresses, with our own scripts for the phonons and their sums", "known_error": "In our test of r²SCAN on 31 insulators without moments, mostly simple and all bonded in three dimensions, the mean coefficient near 300 K was typically 9% from the measured one, and nine in ten were within 20%, while the seven whose axes were compared, all uniaxial, were typically 1 × 10⁻⁶/K off along an axis and 4 at worst, which a crystal that expands more may exceed."}, "notes": ["The phonons are frozen waves at 6 special wavevectors, in supercells of up to 36 atoms, with the crystal pulled and pushed by up to 0.8%.", "The modes and the stiffness are kept as at 0 K, so above 300 K a real crystal's coefficient usually rises further than these do.", "The full quasi-harmonic approximation, which lets the crystal soften as it swells, tends to overshoot in insulators. Here it takes each frequency as a straight line in the strain, which raised its value by 1 to 8% in our test on seven cubic crystals.", "Left out are defects, melting and other changes of phase, and any anharmonicity beyond the modes' shift with strain.", "A mean coefficient is over the directions, and at one temperature unless a range is named. The bulk moduli are Reuss's bound. Those at 0 and 300 K are the static lattice's at those temperatures' volumes, so they have only the softening that comes from swelling. The modes are grouped by frequency, and their Grüneisen parameters are weighted by heat capacity. Those, the thermal pressures and any compliances are at the volume of 0 K with zero-point motion, and the mean coefficient is the thermal pressure over three times the modulus there.", "The remaining notes are on the crystal's structure and ground state.", "The gap of a halide in r²SCAN is typically 25 to 35% too narrow, by our tests."], "caution": "Some of these results are doubtful; see the notes after them.", "values": {"mean_linear_expansion_at_300_K_1e-6_per_K": 9.8, "expansion_by_axis_at_300_K_1e-6_per_K": {"a": 8.0, "b": 8.0, "c": 13.4}, "thermal_pressure_by_axis_at_300_K_MPa_per_K": {"a": 2.7, "b": 2.7, "c": 3.7}, "compliances_at_0_K_per_TPa": {"S11 + S12": 5.25, "S13": -1.63, "S33": 5.96}, "mean_linear_expansion_by_temperature_1e-6_per_K": {"100 K": 1.8, "200 K": 7.1, "300 K": 9.8, "400 K": 11.1, "500 K": 11.8, "700 K": 12.5, "1000 K": 12.9, "1300 K": null}, "mean_linear_expansion_from_300_to_1000_K_1e-6_per_K": 12.1, "fully_quasi_harmonic_expansion_at_300_K_1e-6_per_K": 10.2, "mean_gruneisen_parameter_at_300_K": 0.97, "mean_frequency_by_third_of_the_modes_cm-1": {"lowest": 180, "middle": 319, "highest": 467}, "gruneisen_parameter_by_third_of_the_modes": {"lowest": 0.1, "middle": 1.3, "highest": 1.7}, "part_of_mean_expansion_by_third_of_the_modes_1e-6_per_K": {"lowest": 0.5, "middle": 4.5, "highest": 4.8}, "thermal_pressure_at_300_K_MPa_per_K": 3.0, "zero_point_swelling_percent_of_volume": 1.12, "volume_at_300_K_Å3_per_atom": 11.01, "density_at_300_K_g_per_cm3": 3.13, "static_bulk_modulus_GPa": 105, "bulk_modulus_at_0_K_GPa": 100, "bulk_modulus_at_300_K_GPa": 99, "heat_capacity_at_constant_pressure_at_300_K_J_per_K_mol_atoms": 20.4, "specific_heat_at_300_K_J_per_g_K": 0.981}, "measured": ["The measured bulk modulus is 101.9 GPa, at 298 K, by ultrasonic pulse superposition, on a single crystal (Jones, thesis, 1976).", "The measured heat capacity is 20.53 J/(K·mol of atoms), at 298 K (quoted by the CRC Handbook of Chemistry and Physics, 2000).", "The measured linear thermal expansion is 11 × 10⁻⁶/K, at room temperature (quoted by Schick et al., arXiv:1701.03966, 2017).", "Measured: Grüneisen parameter 1.207 (rutile, 298 K, using Hill average bulk modulus, pulse ultrasonic).", "Measured: Grüneisen parameter 1.216 (rutile, 298 K, using Hill average bulk modulus, pulse ultrasonic).", "Measured: bulk modulus 99.1 GPa.", "Measured: bulk modulus 101 GPa (TiO2 type).", "Measured: bulk modulus 97.1 GPa (rutile, single crystal, 298 K, isothermal, high-pressure X-ray diffraction).", "Measured: density 3.18 g/cm³ (sellaite).", "Measured: density 3.148 g/cm³ (theoretical density).", "Measured: density 3.177 g/cm³ (sellaite, X-ray).", "Measured: heat capacity 61.6 J/(mol K) (298 K).", "Measured: heat capacity 61.59 J/(mol K) (298.15 K, evaluated compilation).", "Measured: heat capacity 21.2 J/(K·mol of atoms) (polycrystal, 300 K).", "Measured: linear thermal expansion coefficient 10.7 10⁻⁶/K (polycrystal, Irtran 1).", "Measured: linear thermal expansion coefficient 9.4 10⁻⁶/K (single crystal, in the basal plane, 300 K).", "Measured: linear thermal expansion coefficient 14 10⁻⁶/K (sellaite, along c, 310 K).", "Measured: linear thermal expansion coefficient 10.7 10⁻⁶/K (Kodak Irtran 1).", "Measured: linear thermal expansion coefficient 8.9 10⁻⁶/K (in the basal plane).", "Measured: linear thermal expansion coefficient 14.2 10⁻⁶/K (along c, 300 K).", "Measured: linear thermal expansion coefficient 11 10⁻⁶/K (rutile).", "Measured: linear thermal expansion coefficient 13.6 10⁻⁶/K (rutile, along c, 298 K).", "Measured: volume 10.73 Å³/atom (diffraction).", "Measured: volume 10.87 Å³/atom (diffraction).", "Measured: volume 10.88 Å³/atom (diffraction)."], "structure": {"cell": {"a": 4.622, "c": 3.047}, "sites": [["Mg", "2a", 0, 0, 0], ["F", "4f", 0.3029, 0.3029, 0]], "relaxed_in": "r²SCAN", "starting_structure": "a measured one from the Crystallography Open Database"}, "ground_state": {"method": "r²SCAN", "program": "dft", "energy_above_hull_meV_per_atom": 0, "magnetic_order": "none"}, "notes_on_the_results": {"notes": ["As a check, a set that samples the zone more coarsely (2 special wavevectors, in supercells of up to 24 atoms) gives a mean coefficient of 9.7 × 10⁻⁶/K and a mean Grüneisen parameter of 0.96. Along an axis the two sets' coefficients differ by up to 0.9 × 10⁻⁶/K. Both sets were chosen by the learned potentials PET-OMAD and PET-MAD, which give 12.0 and 10.2 × 10⁻⁶/K for the mean coefficient, on structures that the potentials relaxed and DFT didn't.", "By 1300 K its length along an axis has changed by over 1.7%, beyond which this first-order theory isn't trusted. At face value, and if the crystal stays solid, its mean coefficient is 13.0 × 10⁻⁶/K at 1300 K, which isn't counted as a result.", "In the coarser set of wavevectors, the Grüneisen parameters of the groups of modes differ by up to 0.07, and their mean frequencies by up to 3%.", "Modes with a negative Grüneisen parameter cancel 7% of what the rest adds to the mean coefficient. In the coarser set that share is 8%.", "In DFT the crystal passes our test of stability at the wavevectors that give these numbers, near the volume that zero-point motion gives it. It is stable throughout the zone in the learned potentials PET-OMAD and PET-MAD, on structures that the potentials relaxed and DFT didn't. But in the learned potential PET-OMat, which relaxes the structure in place of DFT, the crystal has an imaginary mode of 27i cm⁻¹ at rest or under a slight strain. None of the distortions that DFT tried, frozen in with nothing relaxed, lowers its energy noticeably. If it has a very soft mode after all, so few wavevectors miss what that adds.", "A separate calculation of its harmonic spectrum, by frozen waves, found no imaginary mode at its own wavevectors."]}, "run_times": {"this_property": ["The learned potential PET-OMAD, relaxation, and quasi-harmonic phonons in supercells (6-atom unit cell): 86 s on 4 vCPUs (AMD EPYC).", "The learned potential PET-MAD, relaxation, and quasi-harmonic phonons in supercells (6-atom unit cell): 1.8 min on 4 vCPUs (AMD EPYC).", "The learned potential PET-OMat, relaxation, and quasi-harmonic phonons in supercells (6-atom unit cell): 53 s on 4 vCPUs (AMD EPYC).", "The learned potential PET-MAD, search for soft phonons and shears in small supercells, with nothing relaxed (6-atom unit cell, 23 irreducible q-points): 44 s on 4 vCPUs (AMD EPYC).", "The learned potential PET-OMat, search for soft phonons and shears in small supercells, with nothing relaxed (6-atom unit cell, 23 irreducible q-points): 34 s on 4 vCPUs (AMD EPYC).", "r²SCAN single point, 30 runs: from 7 s (24 atoms, 168 k-points) to 23 s (36 atoms, 36 k-points) on 16 vCPUs, summing to 5.8 min.", "r²SCAN single point, 69 runs: from 2 s (6 atoms, 320 k-points) to 38 s (24 atoms, 36 k-points, 530 eV cutoff) on 4 vCPUs, summing to 17 min.", "Together these used 3.0 vCPU-hours."]}}